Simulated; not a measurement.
{"formula": "BaI2·2H2O", "space_group": "C2/c", "property": "Bader charges", "method": {"name": "r²SCAN, with Bader's analysis of the density", "program": "our DFT code", "known_error": "In our tests on over 100 crystals, our DFT code's and VASP's mean charges of an element differed by 0.01 e in the median, and by about 0.3 e at most, in perchlorates, where our DFT code's match a calculation with all the electrons."}, "notes": ["A Bader charge is not an oxidation state: in a salt it's usually smaller, and in an alloy it also counts how the atoms share the space.", "Our own script averages the atoms' charges, and gives any maximum of the density on a bond between two like atoms of a non-metal or metalloid to those atoms.", "The values leave out spin–orbit coupling.", "The remaining notes are on the crystal's structure and ground state.", "The gap in r²SCAN is typically 20 to 30% too narrow, by our tests.", "With spin–orbit coupling a gap in r²SCAN is usually too narrow, so it needn't be nearer the real one than the gap without."], "structure": {"cell": {"a": 11.163, "b": 7.622, "c": 8.667, "beta": 112.94}, "sites": [["Ba", "4e", 0, 0.0969, 0.25], ["O", "8f", 0.0061, 0.2178, 0.9424], ["H", "8f", 0.0684, 0.2913, 0.6219], ["H", "8f", 0.0811, 0.2908, 0.9543], ["I", "8f", 0.2107, 0.4804, 0.3494]], "relaxed_in": "r²SCAN", "starting_structure": "a calculated one from the Materials Project"}, "values": {"mean_charges_e": {"Ba": 1.62, "O": -1.26, "H": 0.6, "I": -0.74}, "mean_basin_volumes_Å3": {"Ba": 27.0, "O": 17.3, "H": 2.5, "I": 49.1}}, "ground_state": {"method": "r²SCAN", "program": "our DFT code", "energy_above_hull_meV_per_atom": 0, "magnetic_order": "none"}, "run_times": {"this_property": ["Our DFT code, r²SCAN single point with Bader charges (18 atoms, 147 k-points): 12 s on 16 vCPUs (AMD EPYC)."]}}